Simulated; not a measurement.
{"formula": "HfO2", "space_group": "Pca2_1", "property": "point defect", "of": {"defect": "Ta on Hf's site"}, "method": {"name": "r²SCAN supercell at one k-point, searched from several starting structures in PBEsol, relaxed in VASP, given its energies by single points in our DFT code, corrected for its size, and set against HSE06's band edges, with VASP's changes of energy in a larger supercell of 192 atoms", "program": "VASP 6.6.1 for the supercells' structures, with our DFT code for their energies, our DFT code for the band edges and the permittivity, and pydefect 0.10.1 for the correction", "known_error": "Twenty donors' levels were 0.15 eV from measured ones on average, but the seven deeper than 0.1 eV were 0.4 off and the worst 1.4; formation energies were 0.5 eV off for Schottky and Frenkel pairs, nearly all in halides, and a like calculation of neutral oxygen vacancies was 0.8 eV off; those tests had no larger supercell. All those tests but the oxygen vacancies' had VASP's energies for the supercells, and not our DFT code's. The cells weren't relaxed again in our DFT code, which would usually change the energies only slightly. A capture's relaxation and emission peak are more sensitive to that."}, "notes": ["Charges from +1 to −3 were calculated, in a supercell of 96 atoms whose images lie 10.5 Å apart. There, at one mean-value k-point, away from Γ, VASP relaxed 41 defect structures with PBEsol, and then, with r²SCAN, the best at each charge that the defect held. A relaxation stops, often at its first step in the second functional, once it is predicted to gain under 4 meV more in the first or 8 meV in the second, and that gain is counted. One that runs out of steps may have up to 50 meV left. The size correction (after Kumagai and Oba) uses a static permittivity of 19 to 24 by axis.", "Where Ta has a partly filled d or f shell, its levels are less sure, since r²SCAN misplaces such a shell.", "Each charge's spin was chosen in PBEsol, at a k-point that splits degenerate levels, so a higher one may be the true one. Only the nearest neighbours are listed, so longer bonds may be left out. HSE06 often makes so wide a gap too narrow, by a few tenths of an eV or, in the widest, by over 2 eV, so levels may lie further from one edge or both than is given, and one just inside the true gap may be missed. The edges' error also passes into the formation energies of charged states, and of those with a shallow or localised carrier.", "The remaining notes are on the crystal's structure and ground state.", "The gap in r²SCAN is typically 20 to 30% too narrow, by our tests."], "values": {"host_band_gap_eV": 6.08, "stable_charges": [1, 0, -1, -3], "further_charges_may_be_stable": true, "transition_levels": [{"charges": "+1/0", "above_valence_band_eV": 4.7, "below_conduction_band_eV": 1.39}, {"charges": "0/-1", "above_valence_band_eV": 5.02, "below_conduction_band_eV": 1.07}, {"charges": "-1/-3", "above_valence_band_eV": 5.21, "below_conduction_band_eV": 0.88}], "formation_energy_with_fermi_level_at_valence_band_top_eV": {"+1": -3.8, "0": 0.9, "-1": 5.91, "-2": 11.17, "-3": 16.33}, "formation_energy_with_fermi_level_in_mid_gap_eV": -0.76, "growth_for_these_energies": {"favours_the_defect": "most", "chemical_potentials_from_elements_at_0_K_eV": {"Ta": -0.11, "Hf": -2.78}, "in_equilibrium_with": ["solid Ta₄O₅ (structure by analogy)", "solid Ta₂O₅ (structure by analogy)"]}, "unpaired_electrons": {"+1": 0, "0": 1, "-1": 2, "-3": 0}, "capture_of_a_carrier": {"charge_before": 0, "captures": "hole", "zero_phonon_line_eV": 4.7, "relaxation_energy_eV": 0.91, "mean_phonon_energy_meV": 76, "huang_rhys_factor": null, "classical_barrier_to_nonradiative_capture_eV": null, "emission_peak_if_radiative_eV": 3.79, "emission_width_at_300_K_eV": 0.65}}, "structure": {"cell": {"a": 5.247, "b": 5.031, "c": 5.06}, "sites": [["Hf", "4a", 0.0325, 0.233, 0], ["O", "4a", 0.133, 0.43, 0.3602], ["O", "4a", 0.2321, 0.9611, 0.7499]], "relaxed_in": "r²SCAN", "starting_structure": "a calculated one from the Materials Project"}, "ground_state": {"method": "r²SCAN", "program": "our DFT code", "energy_above_hull_meV_per_atom": 20, "magnetic_order": "none"}, "notes_on_the_results": {"notes": ["Aligned by the mean electrostatic potential, HSE06's valence-band top lies 0.71 eV below r²SCAN's, and its conduction-band bottom 0.47 eV above r²SCAN's, whose gap is 4.90 eV with the supercell's settings. These values leave out spin–orbit coupling, which narrows the ground state's gap by 0.05 eV. Unless it is said below, a deep level stays put while those edges move, so its depth changes by that edge's shift.", "The formation energies and levels are from single points in our DFT code with r²SCAN, at the same k-point, on the structures that VASP relaxed: the perfect cell's and the defect's at charges of +1, 0, −1, −2 and −3. The elements' energies are our DFT code's too, as the chemical potentials are. The structures, the spins, the orbitals that decide which states count, the changes in the larger supercell and the relaxation that follows a capture are VASP's. So are r²SCAN's own gap and band edges above, and the energy by which the perfect crystal traps a carrier, which therefore compares only roughly with the energies here.", "With r²SCAN, VASP also relaxed the states that are stable or nearly so in a larger supercell, of 192 atoms whose images lie 14.3 Å apart, and corrected them likewise. That changed their energies by −0.01 eV at +1, 0.00 eV at 0, +0.01 eV at −1, 0.00 eV at −2 and +0.08 eV at −3. The results include those changes, while the structures, the relaxation that follows a capture and any other state's energy are the first cell's. Counting from the valence-band top, the first cell alone gave (+1/0) at 4.69 eV; (0/−1) at 5.01 eV; (−1/−3) at 5.17 eV.", "The level (−1/−3) takes more than one electron at once, but there the charge −2 lies 0.05 eV higher, so near that a negative U isn't shown.", "At a charge of +1, it has 7 O at 1.93 to 2.20 Å, where Hf had 7 O at 2.03 to 2.24 Å. At a charge of 0, with one unpaired electron and 82% of the atoms' spin on one Ta, it has 7 O at 2.01 to 2.26 Å, where Hf had 7 O at 2.03 to 2.24 Å. At a charge of −1, with two unpaired electrons and 79% of the atoms' spin on one Ta, it has 7 O at 2.11 to 2.30 Å, where Hf had 7 O at 2.03 to 2.24 Å. At a charge of −3, it has 5 O at 2.03 to 2.24 Å, where Hf had 7 O at 2.03 to 2.24 Å (of which 2 O are now 3.03 to 3.11 Å away), and lies 0.7 Å off the site, and one O atom has moved 0.9 Å away from the defect's site.", "At a charge of 0 the defect can capture a hole from the valence-band top, which frees 4.70 eV. The atoms then move, by 1.5 amu^½ Å in mass-weighted distance, and give 0.91 eV to phonons, so the emission peaks at 3.79 eV. Of that relaxation, 0.33 eV is the correction for the cell's size, mostly for the ions' polarisation beyond it. The motion and its forces are only those within the cell. By the forces that set off that motion, the phonons' mean energy is 76 meV. That makes the band 0.62 eV wide at half its height in the cold, and 0.65 eV at 300 K. The classical barrier to capture and the Huang–Rhys factor are too sensitive to the small forces that were left on the initial structure to be given. Any error in HSE06's gap passes into these energies. Stiff modes rule the phonons' mean energy, so a Huang–Rhys factor made from it would be a lower bound. The hole is taken from its band's edge, though by this method it first traps itself in this crystal, by 0.57 eV, which would lower the zero-phonon line by as much. In our tests in GaN, this method's emission peaks were 0.15 to 0.9 eV too low.", "O₂ is taken as no richer than at 1000 K and 1 bar, and all else is at 0 K. With the Fermi level less than 3.80 eV above the valence-band top, or less than 0.64 eV below the conduction-band bottom, its energy is below zero, so it would form until it had pushed the Fermi level back.", "The remaining notes are on the crystal's structure and ground state.", "The crystal lies 20 meV per atom above another structure of this formula, a measured one (COD 1528988) in space group P2_1/c."]}, "run_times": {"this_property": ["Our DFT code, r²SCAN single point, 7 runs: from 13 s (12 atoms, 96 k-points) to 3.6 min (96 atoms, 1 k-point, charged cell) on 4 vCPUs, summing to 16 min.", "Our DFT code, HSE06 single point with band energies (12 atoms, 36 k-points, bands at 10 k-points): 60 s on 16 vCPUs (AMD EPYC).", "Our DFT code, r²SCAN single point with band energies (12 atoms, 128 k-points, bands at 4 k-points): 17 s on 4 vCPUs (AMD EPYC).", "Our DFT code, r²SCAN DFPT Γ-point phonons, permittivity and Born charges with their ground state (12 atoms, 96 k-points, further k-points of its own for the field's response): 32 s on 16 vCPUs (AMD EPYC).", "pydefect, finite-size charge corrections, 48 runs: 2 to 4 s each on 4 vCPUs, summing to 1.7 min.", "Its runs, timed or not, include those on the perfect crystal, and any on an element, but not those behind its hull of competing phases."]}}